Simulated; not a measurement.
{"formula": "CrSCl", "space_group": "Pmmn", "property": "refractive index and optical absorption", "method": {"name": "r²SCAN+rVV10 by independent particles, moved to HSE06's gap, without excitons, local fields, phonons or spin–orbit coupling", "program": "dft", "known_error": "We have no test on magnets, and in our tests on 54 other crystals with direct gaps over 1.2 eV, it missed the refractive index measured below the gap by 3% on average."}, "notes": ["In a magnet one shift for all transitions is crude, and those within an ion's own shell, which colour many such crystals, are missing. Local fields would lower the index and the absorption most for light polarised perpendicular to its layers. In our tests on four layered semiconductors, that index less the one within the layers was 0.2 to 0.6 too high, so a large birefringence may be half the real one, and a small one many times too small or of the wrong sign.", "The onsets share the error of HSE06's gap. In our tests on 44 magnetic insulators of 3d metals, HSE06 missed the measured gap, mostly an edge of absorption, by 0.7 eV on average, and was usually too wide.", "Coordinates of k are in the reciprocal axes of the conventional cell.", "The remaining notes are on the crystal's structure and ground state.", "Without a U, the gap in r²SCAN+rVV10 of a compound with moments on an open d shell can be several times too narrow.", "r²SCAN+rVV10 can choose the wrong magnetic order, or give one to a crystal that really has none."], "caution": "The crystal's structure or ground state is in some doubt; see the notes after the results.", "structure": {"origin_choice": 2, "cell": {"a": 3.433, "b": 4.764, "c": 7.311}, "sites": [["Cr", "2a", 0.25, 0.25, 0.1393], ["S", "2b", 0.25, 0.75, 0.0858], ["Cl", "2b", 0.25, 0.75, 0.6389]], "relaxed_in": "r²SCAN+rVV10", "starting_structure": "a calculated one, made by putting other elements into a structure from the Materials Project or the Crystallography Open Database and relaxing it with the learned potential PET-OMat"}, "values": {"refractive_index_at_long_wavelengths": 2.6, "electronic_permittivity": 6.81, "refractive_index_at_589_nm": 3.16, "refractive_index_at_589_nm_by_polarisation": {"along a": 2.73, "along b": 4.29, "along c": 2.47}, "birefringence_at_long_wavelengths": 0.647, "birefringence_at_589_nm": 1.82, "abbe_number": null, "onset_of_direct_absorption_at_1_per_μm_eV": 1.89, "onset_above_band_gap_eV": 0.01, "onset_of_direct_absorption_at_10_per_μm_eV": 2.24, "direct_absorption_at_589_nm_per_μm": 7.2, "efficiency_of_an_ideal_solar_cell_0.5_μm_thick_by_direct_absorption_percent": 24.9}, "ground_state": {"method": "r²SCAN+rVV10", "program": "dft", "energy_above_hull_meV_per_atom": 0, "magnetic_order": "ferromagnetic", "kind_of_order_is_decided_in_this_method": false}, "notes_on_the_results": {"notes": ["Every transition is moved up by 0.86 eV, which makes the least direct gap 1.88 eV, as in HSE06. That is also its band gap.", "The transition across r²SCAN+rVV10's least direct gap, at the zone-boundary point k = (0, 0, 0.5), is weak: its Kane energy 2|p|²/m is 0.74 eV, as a mean over polarisations (0.00 along a, 2.2 along b and 0.00 along c). The first transition at that point whose mean Kane energy is 1 eV or more lies 0.58 eV higher.", "Some polarisation reaches 1 per μm at 1.88 eV, and at 2.83 eV all of them do, a spread of 0.96 eV. By axis, it is first reached at 2.34 eV along a, 1.88 eV along b and 2.83 eV along c.", "Up to 9 eV, the mean ε₂, smoothed by 0.1 eV, has peaks of 5.9 at 2.4 eV and 8.6 at 4.6 eV.", "Light of 589 nm lies above the direct gap, so the index there is the real part of a complex one, which we haven't tested and which can change fast with the wavelength. The mean index doesn't rise from 656 nm to 486, where it is 3.09 and 2.63, so it has no Abbe number.", "The mean indices, the absorption, its onsets and the efficiency are from n and k averaged over the three principal polarisations, whose permittivities are the eigenvalues of the complex tensor. The electronic permittivity is the mean of those eigenvalues in the static limit, and so needn't be the mean index squared. At 589 nm the three polarisations have indices of 2.47, 2.73 and 4.29, and coefficients 4πk/λ of 0.01, 0.02 and 22 per μm. Where the polarisations differ much, a real film or powder can be far from their mean, depending on its grains' size and orientation.", "Sunlight (AM1.5G) offers 17.5 mA/cm² above the band gap of 1.88 eV, of which a film 500 nm thick on a mirror, with no reflection at its front, absorbs 17.1. With only the radiative loss of a perfect absorber with that gap, a film's efficiency would be 24.9%.", "The remaining notes are on the crystal's structure and ground state.", "The magnetic order is undecided, since the lowest states are too close to rank with confidence.", "The gap depends on the order: in r²SCAN+rVV10 and on the same k-points, another state, with opposed spins and no net moment, has a gap that is 0.16 eV wider."]}, "run_times": {"this_property": ["HSE06 single point with band energies (6 atoms, 64 k-points, bands at 2 k-points, spin-polarised): 17 s on 16 vCPUs (Intel Xeon Platinum 8375C).", "r²SCAN+rVV10 single point with independent-particle optics (6 atoms, 320 k-points, 160-point k-mesh for the optics, 64 bands, k·p interpolation between the k-points, spin-polarised): 51 s on 4 vCPUs (AMD EPYC).", "r²SCAN+rVV10 single point with independent-particle optics (6 atoms, 320 k-points, 1 k-point for the optics, 20 empty bands, spin-polarised): 39 s on 4 vCPUs (Intel Xeon).", "Together these used 11 vCPU-minutes."]}}